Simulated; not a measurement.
{"material": "amorphous Nb₀.₆Ga₀.₄O₂.₁ on 4H-SiC", "family": "amorphous insulators on GaN and silicon carbide", "design": {"channel": "4H-SiC", "host": "Nb", "guest": "Ga", "share": 0.4, "nitrogen": 0}, "what": "one cell of amorphous Nb₀.₆Ga₀.₄O₂.₁", "formula": "Ga14Nb20O71", "method": "Quenched from the melt with the learned potential PET-MAD, which also gave the vibrations, and relaxed with its cell in r²SCAN (our DFT code). The gap with vibrations is from one snapshot, so its difference from the gap at rest is noisy. A gap is at Γ. It passes over one filled level for every 20 anions, and up to as many empty ones that are spread over fewer than ten atoms. The number of empty levels that are passed over is 0 in r²SCAN, 0 in HSE06, and in dielectric-dependent PBE0 0 at rest and 3 in the snapshot. So those four gaps may not all end on the same level. With no empty level passed over in each, and the same filled ones, the gaps would be 3.75, 4.85, 5.96 and 5.56 eV. Our DFT code is version 0.2.0, and VASP is version 6.6.1, in our patched build r10. PET-MAD gives forces in two ways, as the gradient of its energy and by a quicker direct prediction, which needn't agree with it. This cell was quenched with the gradient, and the glasses in the method's own check against measurements with the direct forces. The optical permittivity is from r²SCAN in VASP.", "check_against_measurements": {"summary": "Barriers for holes were compared with 18 photoemission values from three groups, mostly of simple oxides on GaN. A change of insulator within one group's values was 0.63 eV off, against 1.03 eV for predicting no change, but among the metal oxides alone it was hardly better than predicting no change. Barriers for electrons failed the same check (1.6 eV off, no better than no change), and oxynitrides, the interface's own dipole and the other properties are unchecked.", "properties": {"barrier for holes": {"bar": "missed, with an error in a change of 0.63 eV, where 0.5 was allowed and predicting no change gives 1.03", "least_change_taken_as_resolved": "0.65 eV"}}, "failed": {"barrier for electrons": "an error in a change of 1.63 eV, against a bar of 0.50 and 1.60 for predicting no change"}}, "known_limit": "Against 12 measured cases on GaN and SiC, ten of this method's conduction edges were within about 0.8 eV, as often high as low. MgO's was about 3 eV too low, and that of an oxide of Al and Ti 1.5 eV too high. So a change in the barrier for electrons between insulators was no better than predicting none.", "caveats": ["By our own rule, a cell is partly crystallised if its cations' strongest Bragg peak is over half a perfect crystal's. Glassy ones have 0.15 to 0.4 of it, and some lie between.", "The hybrid's gaps of these glasses can miss those of real films by about 2 eV either way. Silica's is 9.9 eV against a measured 8.9 (Afanas'ev and Stesmans, 2000), and MgO's barriers on GaN are 2.3 eV for holes and 0.1 for electrons, against a measured 1.2 and 2.8 (Supardan and colleagues, 2019)."], "quench_ps": 13.8, "partly_crystallised": false, "density_g_cm3": 4.013, "optical_permittivity_zz": 3.49, "gap_ev": {"r2scan": 3.745, "hse06": 4.85, "dielectric_dependent_pbe0": 5.963, "dielectric_dependent_pbe0_with_vibrations": null}, "cations": {"Ga": {"anions_around": 4.071, "median_bond_angstrom": 1.854}, "Nb": {"anions_around": 5.3, "median_bond_angstrom": 1.939}}, "largest_force_left_ev_angstrom": 0.054, "structure_from_learned_potential": {"lattice_angstrom": [[11.884, 0.0, 0.0], [0.0, 11.884, 0.0], [0.0, 0.0, 11.884]], "sites_fractional": [["Nb", 0.1685, 0.8767, 0.5631], ["O", 0.3374, 0.9785, 0.0546], ["Nb", 0.706, 0.84, 0.8087], ["Nb", 0.6053, 0.0528, 0.3451], ["Ga", 0.4239, 0.7336, 0.8161], ["O", 0.0576, 0.242, 0.6128], ["O", 0.1774, 0.7948, 0.4106], ["Nb", 0.0099, 0.9722, 0.7807], ["O", 0.3743, 0.6383, 0.3979], ["O", 0.517, 0.2025, 0.8503], ["Nb", 0.3243, 0.1465, 0.086], ["O", 0.5026, 0.6411, 0.9124], ["O", 0.8676, 0.8391, 0.5376], ["O", 0.898, 0.058, 0.628], ["O", 0.4868, 0.7641, 0.1074], ["O", 0.7708, 0.1902, 0.7664], ["O", 0.684, 0.7061, 0.4876], ["Ga", 0.1499, 0.2041, 0.8457], ["O", 0.1731, 0.7027, 0.5853], ["O", 0.1122, 0.5236, 0.4161], ["O", 0.1897, 0.6472, 0.2627], ["Nb", 0.1208, 0.5009, 0.9087], ["O", 0.153, 0.596, 0.7916], ["Ga", 0.8221, 0.6943, 0.5781], ["Ga", 0.2364, 0.8825, 0.9611], ["O", 0.2673, 0.1473, 0.2381], ["Nb", 0.7893, 0.9768, 0.548], ["O", 0.3163, 0.9081, 0.5831], ["O", 0.0603, 0.8332, 0.6936], ["O", 0.5343, 0.8379, 0.7662], ["O", 0.0077, 0.157, 0.3207], ["O", 0.5551, 0.7534, 0.3186], ["O", 0.8684, 0.9087, 0.8119], ["O", 0.4696, 0.7581, 0.5721], ["Ga", 0.8793, 0.5158, 0.7957], ["O", 0.5729, 0.3457, 0.1966], ["O", 0.6735, 0.9416, 0.6485], ["Nb", 0.2201, 0.63, 0.4429], ["Ga", 0.2998, 0.445, 0.124], ["O", 0.1408, 0.3545, 0.8649], ["O", 0.2228, 0.5322, 0.0199], ["O", 0.1034, 0.9435, 0.8996], ["Ga", 0.5241, 0.4023, 0.3374], ["Ga", 0.4149, 0.1972, 0.7343], ["O", 0.2347, 0.1595, 0.4565], ["Nb", 0.4008, 0.4877, 0.6381], ["O", 0.1817, 0.3939, 0.2025], ["O", 0.8408, 0.2805, 0.539], ["Ga", 0.0678, 0.6776, 0.6974], ["O", 0.699, 0.7421, 0.927], ["O", 0.912, 0.3742, 0.7445], ["O", 0.7018, 0.1686, 0.2868], ["O", 0.8751, 0.5925, 0.4648], ["Nb", 0.9135, 0.2382, 0.6726], ["Nb", 0.5239, 0.6645, 0.463], ["O", 0.6679, 0.9946, 0.8851], ["O", 0.4771, 0.138, 0.3655], ["O", 0.2777, 0.5087, 0.5511], ["O", 0.6845, 0.223, 0.0066], ["O", 0.7383, 0.9355, 0.3801], ["Nb", 0.8386, 0.5539, 0.3219], ["O", 0.3697, 0.3142, 0.0687], ["O", 0.0128, 0.1384, 0.808], ["O", 0.3384, 0.8644, 0.2582], ["Nb", 0.5462, 0.2987, 0.0564], ["Ga", 0.1069, 0.5076, 0.2611], ["O", 0.9619, 0.5415, 0.2305], ["O", 0.1137, 0.9487, 0.237], ["O", 0.5249, 0.5268, 0.5483], ["O", 0.4203, 0.3383, 0.6783], ["O", 0.2591, 0.183, 0.7345], ["Nb", 0.1991, 0.8097, 0.2327], ["O", 0.4804, 0.1425, 0.075], ["Ga", 0.4448, 0.9039, 0.1506], ["Ga", 0.1785, 0.1498, 0.6021], ["O", 0.7939, 0.3972, 0.3275], ["Ga", 0.3476, 0.2198, 0.3673], ["O", 0.3791, 0.3651, 0.354], ["Nb", 0.5298, 0.6387, 0.1917], ["O", 0.9273, 0.6183, 0.6852], ["O", 0.5796, 0.5458, 0.3312], ["O", 0.7778, 0.6881, 0.2665], ["Nb", 0.665, 0.1467, 0.8692], ["O", 0.5659, 0.4263, 0.9674], ["O", 0.4605, 0.0674, 0.6664], ["Nb", 0.7434, 0.267, 0.4093], ["O", 0.4155, 0.5394, 0.1652], ["O", 0.7331, 0.5267, 0.8346], ["O", 0.2169, 0.1553, 0.9758], ["O", 0.5628, 0.9732, 0.2181], ["O", 0.9679, 0.5308, 0.9239], ["O", 0.7415, 0.7321, 0.7073], ["O", 0.7115, 0.1112, 0.4864], ["Ga", 0.7069, 0.7903, 0.3538], ["O", 0.3908, 0.6009, 0.7395], ["O", 0.5358, 0.9524, 0.4732], ["Nb", 0.6358, 0.5789, 0.9448], ["O", 0.3048, 0.8185, 0.8454], ["O", 0.6528, 0.5877, 0.105], ["O", 0.1895, 0.7942, 0.0784], ["Nb", 0.1266, 0.0765, 0.3353], ["O", 0.0975, 0.9837, 0.4605], ["O", 0.61, 0.3276, 0.4462], ["Nb", 0.4911, 0.9234, 0.6152], ["O", 0.132, 0.0132, 0.6618]]}, "structure_after_r2scan": {"lattice_angstrom": [[11.25, -0.055, -0.202], [-0.055, 11.851, 0.053], [-0.202, 0.053, 12.326]], "sites_fractional": [["Nb", 0.151, 0.8727, 0.5575], ["O", 0.3356, 0.9781, 0.065], ["Nb", 0.7056, 0.8317, 0.8018], ["Nb", 0.6076, 0.0552, 0.3496], ["Ga", 0.4197, 0.7275, 0.8201], ["O", 0.06, 0.2516, 0.6187], ["O", 0.164, 0.7951, 0.409], ["Nb", 0.0171, 0.9718, 0.7752], ["O", 0.3647, 0.6278, 0.3942], ["O", 0.5158, 0.1875, 0.8528], ["Nb", 0.3189, 0.1483, 0.0948], ["O", 0.4891, 0.6346, 0.9247], ["O", 0.8905, 0.8422, 0.5469], ["O", 0.8988, 0.0619, 0.6331], ["O", 0.501, 0.7676, 0.1101], ["O", 0.772, 0.1849, 0.7771], ["O", 0.6861, 0.7202, 0.4826], ["Ga", 0.1603, 0.2074, 0.8437], ["O", 0.1551, 0.6983, 0.5741], ["O", 0.1022, 0.5128, 0.4028], ["O", 0.1684, 0.6544, 0.2633], ["Nb", 0.1382, 0.5041, 0.9079], ["O", 0.1788, 0.5933, 0.7906], ["Ga", 0.8282, 0.6982, 0.5759], ["Ga", 0.2357, 0.8804, 0.9723], ["O", 0.248, 0.1517, 0.2385], ["Nb", 0.7944, 0.9748, 0.55], ["O", 0.3078, 0.9018, 0.5787], ["O", 0.0752, 0.8286, 0.7027], ["O", 0.5272, 0.8331, 0.7595], ["O", 0.9766, 0.1631, 0.3376], ["O", 0.5414, 0.7506, 0.3201], ["O", 0.8713, 0.9041, 0.8033], ["O", 0.4656, 0.7553, 0.5644], ["Ga", 0.8775, 0.5196, 0.7931], ["O", 0.5961, 0.349, 0.1969], ["O", 0.6746, 0.935, 0.6449], ["Nb", 0.2052, 0.6268, 0.4377], ["Ga", 0.3066, 0.4501, 0.137], ["O", 0.1556, 0.3571, 0.8678], ["O", 0.243, 0.5357, 0.0202], ["O", 0.1088, 0.95, 0.8975], ["Ga", 0.5333, 0.4057, 0.3259], ["Ga", 0.4254, 0.1964, 0.7282], ["O", 0.2271, 0.165, 0.4548], ["Nb", 0.4077, 0.4876, 0.6336], ["O", 0.1656, 0.4071, 0.1894], ["O", 0.8295, 0.2817, 0.5558], ["Ga", 0.0805, 0.6717, 0.7019], ["O", 0.7002, 0.7321, 0.9147], ["O", 0.9138, 0.3762, 0.753], ["O", 0.7104, 0.1668, 0.294], ["O", 0.8747, 0.6093, 0.4523], ["Nb", 0.9136, 0.2411, 0.684], ["Nb", 0.5195, 0.6665, 0.46], ["O", 0.6715, 0.9828, 0.8836], ["O", 0.4698, 0.1372, 0.356], ["O", 0.2731, 0.51, 0.5519], ["O", 0.6936, 0.2126, 0.0138], ["O", 0.7515, 0.9389, 0.3859], ["Nb", 0.8128, 0.5588, 0.3243], ["O", 0.372, 0.3136, 0.0861], ["O", 0.0168, 0.1398, 0.8047], ["O", 0.3316, 0.8656, 0.2599], ["Nb", 0.5566, 0.2935, 0.0663], ["Ga", 0.0848, 0.5142, 0.251], ["O", 0.9309, 0.5523, 0.2253], ["O", 0.091, 0.9559, 0.2445], ["O", 0.5284, 0.5243, 0.536], ["O", 0.4356, 0.3387, 0.6748], ["O", 0.2628, 0.1827, 0.7316], ["Nb", 0.1803, 0.8172, 0.2359], ["O", 0.484, 0.1396, 0.0863], ["Ga", 0.4456, 0.9011, 0.1597], ["Ga", 0.1773, 0.1526, 0.599], ["O", 0.8142, 0.3964, 0.3446], ["Ga", 0.338, 0.2248, 0.3588], ["O", 0.3778, 0.3685, 0.3306], ["Nb", 0.5594, 0.6461, 0.1894], ["O", 0.9319, 0.6115, 0.6797], ["O", 0.6167, 0.5418, 0.33], ["O", 0.7469, 0.6985, 0.2528], ["Nb", 0.6707, 0.1364, 0.88], ["O", 0.5653, 0.4156, 0.9702], ["O", 0.4624, 0.0671, 0.6567], ["Nb", 0.7566, 0.2658, 0.4143], ["O", 0.4365, 0.5411, 0.1792], ["O", 0.7239, 0.5218, 0.8292], ["O", 0.2193, 0.1574, 0.9763], ["O", 0.5742, 0.9634, 0.2297], ["O", 0.978, 0.5413, 0.9147], ["O", 0.7421, 0.727, 0.7003], ["O", 0.7121, 0.1081, 0.4875], ["Ga", 0.701, 0.8016, 0.3504], ["O", 0.4122, 0.6014, 0.7309], ["O", 0.5328, 0.9522, 0.4716], ["Nb", 0.632, 0.5694, 0.943], ["O", 0.301, 0.8103, 0.8635], ["O", 0.6705, 0.5813, 0.0938], ["O", 0.172, 0.8034, 0.0868], ["Nb", 0.1043, 0.0824, 0.3408], ["O", 0.0801, 0.9872, 0.4597], ["O", 0.6116, 0.3229, 0.4357], ["Nb", 0.4891, 0.9224, 0.6091], ["O", 0.1293, 0.0136, 0.6531]]}, "notes_on_the_results": {"why_null": "Values of dielectric_dependent_pbe0_with_vibrations that aren't known to be sound are left out."}, "run_times": ["r²SCAN and HSE06 on the channel's crystal in our DFT code (8 atoms): 8 s on 16 vCPUs (Intel Xeon).", "melt and quench of the insulator on the channel with PET-MAD, 10 runs (279 atoms): 1,047 to 1,952 s each on 16 vCPUs (AMD EPYC, Intel Xeon).", "r²SCAN relaxation of the stack in our DFT code, 10 runs (375 atoms): 314 to 676 s each on 16 vCPUs (AMD EPYC, Intel Xeon).", "melt, quench and vibrations of the glass with PET-MAD, on its energy's gradient, 6 runs (105 atoms): 4,469 to 4,673 s each on 4 vCPUs (AMD EPYC).", "r²SCAN relaxation of the glass in our DFT code, 6 runs (105 atoms): 215 to 666 s each on 16 vCPUs (AMD EPYC, Intel Xeon).", "levels of the glass in our DFT code, once with HSE06 and twice with dielectric-dependent PBE0, 6 runs (105 atoms): 291 to 529 s each on 16 vCPUs (AMD EPYC, Intel Xeon)."]}